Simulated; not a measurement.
{"formula": "TbB2", "space_group": "P6/mmm", "property": "relaxed structure and formation energy", "method": {"name": "r²SCAN", "program": "our DFT code", "known_error": "On compounds of trivalent lanthanides with 4f in the core in our tests, it missed measured volumes by 1.5% and five formation enthalpies by 0.1 eV per atom on average. Its competing phases and elements may have used one too. Put on one zero, their energies agreed within 0.13 meV per atom in nine of ten, but about one magnetic run in fifty ended in another state."}, "notes": ["A learned potential took the relaxation's first steps, and DFT finished it. No distortion of lower symmetry was looked for, except any that an order of spins or orbitals brings, so the crystal may be unstable against one.", "The hull is built from a list of measured and predicted phases of these elements, in the same method. Most of those were relaxed by a learned potential and then loosely by DFT, which in a few left the potential's cell as it was.", "The states at the Fermi level are averaged over about 0.1 eV.", "Our list of phases has no other structure of this formula, so none was compared.", "Tb is calculated as trivalent, with its 4f electrons held in the core, so their moment and levels are left out. Its PAW file is pslibrary's, regenerated with an added f projector that was set by agreement with VASP.", "Holding 4f in the core leaves false steps in formation energy from one lanthanide to the next. The energy above the hull mostly cancels these steps. A frozen 4f shell overstates the lanthanides' contraction. In our r²SCAN tests against measured cells, insulators' volumes were typically 2% too large with Pr or Nd and 1 to 2% too small with Dy to Tm, against 0.5% too large with Y, La or Lu."], "structure": {"cell": {"a": 3.302, "c": 3.904}, "sites": [["Tb", "1a", 0, 0, 0], ["B", "2d", "1/3", "2/3", 0.5]], "relaxed_in": "r²SCAN", "before_relaxation": {"source": "a measured one from the Crystallography Open Database", "space_group": "P6/mmm", "cell": {"a": 3.296, "c": 3.889}, "sites": [["Tb", "1a", 0, 0, 0], ["B", "2d", "1/3", "2/3", 0.5]]}}, "values": {"formation_energy_eV_per_atom": -0.615, "energy_above_hull_meV_per_atom": 17, "band_gap_eV": 0.0, "states_at_fermi_level_per_eV_per_atom": 0.3, "unenhanced_sommerfeld_coefficient_mJ_per_K2_per_mol_of_atoms": 0.71, "density_g_per_cm3": 8.13, "volume_Å3_per_atom": 12.29, "magnetic_order_without_4f_moments": "none", "dimensions_of_bonding": 3, "is_polar": false, "nearest_neighbours_Å": {"B–B": 1.91, "Tb–B": 2.73}, "neighbours": {"Tb": "12 B at 2.73 Å and 6 Tb at 3.30 Å", "B": "3 B at 1.91 Å and 6 Tb at 2.73 Å"}, "lowest_mixture_of_other_formulas": [{"formula": "Tb2B5", "space_group": "P2_1/c", "share_of_atoms": 0.933, "formation_energy_eV_per_atom": -0.677, "structure_is_by_analogy": true}, {"formula": "Tb", "share_of_atoms": 0.067}], "energy_above_that_mixture_meV_per_atom": 17}, "measured": ["Measured at an unlisted temperature: a = 3.296 Å and c = 3.889 Å (High Temperatures-High Pressures 22, 453, 1990; COD 1510844). The relaxed volume is 0.8% larger.", "The measured magnetic order is ferromagnetic, at low temperature (quoted by Terashima et al., arXiv:2306.15153, 2023). The calculation holds the 4f electrons of Tb in the core, and so leaves out their moments.", "The measured Curie temperature is 151 K (quoted by Baptista de Castro et al., arXiv:2011.12660, 2020). The calculation holds the 4f electrons of Tb in the core, and so leaves out their moments.", "A real order can be non-collinear, or repeat over a longer distance than any of the few arrangements that are calculated.", "Measured: density 8.34 g/cm³ (hexagonal, theoretical density).", "Measured: density 8.34 g/cm³ (hexagonal, theoretical density from lattice).", "Measured: density 8.34 g/cm³ (AlB2 type, calculated from lattice constants).", "Measured: volume 12.20 Å³/atom (diffraction)."], "notes_on_the_results": {"notes": ["The formation energy is relative to hcp Tb (taken without spin, though weak 5d moments would lower it by about 20 meV per atom) and α-rhombohedral B.", "The relaxed crystal is itself among the listed phases, one from the Materials Project, and the Materials Project or the COD lists a sample in its space group.", "No lower state came from starting with parallel spins."]}, "run_times": {"relaxation_and_ground_state": ["Our DFT code, r²SCAN single point, 4 runs (3 atoms): from 3 s (294 k-points, spin-polarised) to 4 s (1,089 k-points, spin-polarised, light settings) on 4 vCPUs (AMD EPYC), summing to 13 s.", "Our DFT code, r²SCAN relaxation, 2 runs (3 atoms, 6 steps): 5 s (1,210 k-points) and 8 s (6,800 k-points) on 4 vCPUs (AMD EPYC).", "Our DFT code, r²SCAN single point with band energies (3 atoms, 1,440 k-points, bands at 414 k-points): 4 s on 4 vCPUs (AMD EPYC).", "Together these used 2.0 vCPU-minutes."]}}